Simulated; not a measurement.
{"series": "The Σ19 (116)[1-10] symmetric tilt boundary in fcc crystals", "what_changes": "the crystal", "about": "These values are gathered from the members' own records, and the series may have further members that aren't given here. A pair of members is compared in the methods that have both. The methods disagree on it if two put it in opposite orders, each by more than any stated margin, and it's otherwise too close to tell if one is within that margin. Signs are counted likewise. A percentage is null where the mean size is within the margin. Agreement between methods doesn't show that they're right.", "quantities": [{"quantity": "the boundary's energy, in J/m²", "methods_and_checks": ["DFT at 0 K in the DFT code, on the lowest form that a search with potentials found, but for any that was set aside. r²SCAN relaxed it, and PBEsol and RPBE are single points, scaled to their own bulk volumes. The parted faces keep the boundary's repeat, with no larger reconstruction, and may keep part of the boundary. This sort missed its lab check, of clean boundaries in metals. The median of three of our higher-energy boundaries stood for a polycrystal. The energies were measured hot, and ours are at 0 K. Works of separation are unchecked."], "members": [{"member": "Al", "note": "A lower candidate was set aside, since its grains had distorted to their middles or its relaxation hadn't ended. ", "r²SCAN": 0.609, "PBEsol": 0.507, "RPBE": 0.454}, {"member": "Cu", "note": "Few or none of the search's random starts led straight to this form, so a lower one may well exist. A lower candidate was set aside, since its grains had distorted to their middles or its relaxation hadn't ended. With all its atoms free, the cleaved cell's thin grains or its second boundary changed, and r²SCAN's work of separation was 2.89 J/m². So the half of it around that boundary was held, which can leave the work a few per cent high. The grains are distorted even in their middles (an atom's neighbours lie up to 0.18 Å from their places), so the two boundaries interact. ", "r²SCAN": 0.765, "PBEsol": 0.786, "RPBE": 0.617}, {"member": "Ir", "note": "The grains are distorted even in their middles (an atom's neighbours lie up to 0.18 Å from their places), so the two boundaries interact. ", "r²SCAN": 1.715, "PBEsol": 1.794, "RPBE": 1.541}, {"member": "Rh", "r²SCAN": 1.414, "PBEsol": 1.53, "RPBE": 1.258}], "agreement": {"margin": 0.02, "all methods": {"on_each_member's_sign": {"agree": 4, "disagree": 0}, "on_each_pair's_order": {"agree": 6, "disagree": 0}}, "PBEsol against r²SCAN": {"on_each_member's_sign": {"agree": 4, "disagree": 0}, "on_each_pair's_order": {"agree": 6, "disagree": 0}, "mean_difference": 0.0285, "mean_absolute_difference_as_percent_of_the_mean_size": 7.1, "mean_absolute_difference_in_changes_between_members_as_percent_of_their_mean_size": 17.9}, "RPBE against r²SCAN": {"on_each_member's_sign": {"agree": 4, "disagree": 0}, "on_each_pair's_order": {"agree": 6, "disagree": 0}, "mean_difference": -0.158, "mean_absolute_difference_as_percent_of_the_mean_size": 14.1, "mean_absolute_difference_in_changes_between_members_as_percent_of_their_mean_size": 2.0}}}, {"quantity": "the work of separation, in J/m²", "methods_and_checks": ["DFT at 0 K in the DFT code, on the lowest form that a search with potentials found, but for any that was set aside. r²SCAN relaxed it, and PBEsol and RPBE are single points, scaled to their own bulk volumes. The parted faces keep the boundary's repeat, with no larger reconstruction, and may keep part of the boundary. This sort missed its lab check, of clean boundaries in metals. The median of three of our higher-energy boundaries stood for a polycrystal. The energies were measured hot, and ours are at 0 K. Works of separation are unchecked."], "members": [{"member": "Al", "note": "A lower candidate was set aside, since its grains had distorted to their middles or its relaxation hadn't ended. ", "r²SCAN": 1.74, "PBEsol": 1.87, "RPBE": 1.42}, {"member": "Cu", "note": "Few or none of the search's random starts led straight to this form, so a lower one may well exist. A lower candidate was set aside, since its grains had distorted to their middles or its relaxation hadn't ended. With all its atoms free, the cleaved cell's thin grains or its second boundary changed, and r²SCAN's work of separation was 2.89 J/m². So the half of it around that boundary was held, which can leave the work a few per cent high. The grains are distorted even in their middles (an atom's neighbours lie up to 0.18 Å from their places), so the two boundaries interact. ", "r²SCAN": 3.09, "PBEsol": 3.25, "RPBE": 2.17}, {"member": "Ir", "note": "The grains are distorted even in their middles (an atom's neighbours lie up to 0.18 Å from their places), so the two boundaries interact. ", "r²SCAN": 5.03, "PBEsol": 5.48, "RPBE": 4.14}, {"member": "Rh", "r²SCAN": 4.2, "PBEsol": 4.57, "RPBE": 3.33}], "agreement": {"margin": 0.04, "all methods": {"on_each_member's_sign": {"agree": 4, "disagree": 0}, "on_each_pair's_order": {"agree": 6, "disagree": 0}}, "PBEsol against r²SCAN": {"on_each_member's_sign": {"agree": 4, "disagree": 0}, "on_each_pair's_order": {"agree": 6, "disagree": 0}, "mean_difference": 0.278, "mean_absolute_difference_as_percent_of_the_mean_size": 7.9, "mean_absolute_difference_in_changes_between_members_as_percent_of_their_mean_size": 10.7}, "RPBE against r²SCAN": {"on_each_member's_sign": {"agree": 4, "disagree": 0}, "on_each_pair's_order": {"agree": 6, "disagree": 0}, "mean_difference": -0.75, "mean_absolute_difference_as_percent_of_the_mean_size": 21.3, "mean_absolute_difference_in_changes_between_members_as_percent_of_their_mean_size": 16.6}}}, {"quantity": "the excess volume, in Å³/Å²", "methods_and_checks": ["DFT at 0 K in the DFT code, on the lowest form that a search with potentials found, but for any that was set aside. r²SCAN relaxed it, and PBEsol and RPBE are single points, scaled to their own bulk volumes. The parted faces keep the boundary's repeat, with no larger reconstruction, and may keep part of the boundary. This sort missed its lab check, of clean boundaries in metals. The median of three of our higher-energy boundaries stood for a polycrystal. The energies were measured hot, and ours are at 0 K. Works of separation are unchecked."], "members": [{"member": "Al", "note": "A lower candidate was set aside, since its grains had distorted to their middles or its relaxation hadn't ended. ", "r²SCAN": 0.31}, {"member": "Cu", "note": "Few or none of the search's random starts led straight to this form, so a lower one may well exist. A lower candidate was set aside, since its grains had distorted to their middles or its relaxation hadn't ended. With all its atoms free, the cleaved cell's thin grains or its second boundary changed, and r²SCAN's work of separation was 2.89 J/m². So the half of it around that boundary was held, which can leave the work a few per cent high. The grains are distorted even in their middles (an atom's neighbours lie up to 0.18 Å from their places), so the two boundaries interact. ", "r²SCAN": 0.17}, {"member": "Ir", "note": "The grains are distorted even in their middles (an atom's neighbours lie up to 0.18 Å from their places), so the two boundaries interact. ", "r²SCAN": 0.32}, {"member": "Rh", "r²SCAN": 0.26}]}]}